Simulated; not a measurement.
{"formula": "MnNi3", "space_group": "C2/m", "property": "electric field gradients and quadrupole couplings", "method": {"name": "r²SCAN", "program": "our DFT code", "known_error": "In our tests on 74 crystals, none a known magnet or with a U, 83 quadrupole couplings lay typically 10% from the measured ones, but small ones can be far off, and in four salts with nearly degenerate d orbitals Fe's Mössbauer splittings were mostly 1.6 to 3 times too large."}, "notes": ["The gradients are for atoms at rest. Vzz is the tensor's principal value of largest size. A coupling is the size of eQVzz/h, for the isotope's tabulated quadrupole moment Q (Stone, IAEA, INDC(NDS)-0833, 2021). A site's number counts its element's sites in the structure's order.", "The gradients are those of the magnetic state, whose order, uneven filling of the orbitals or slight distortion can give a site a gradient or an asymmetry that the structure's symmetry forbids. Where it makes a site's atoms differ, the largest is given. An NQR line leaves out the hyperfine field of that order, which would split it.", "The remaining notes are on the crystal's structure and ground state.", "r²SCAN can give a metal moments that are too large, or that the real one lacks, and can choose the wrong order."], "caution": "Some of these results are doubtful; see the notes after them.", "structure": {"cell": {"a": 8.311, "b": 2.582, "c": 4.306, "beta": 101.39}, "sites": [["Mn", "2a", 0, 0, 0], ["Ni", "2d", 0, 0.5, 0.5], ["Ni", "4i", 0.2478, 0, 0.7373]], "relaxed_in": "r²SCAN", "starting_structure": "a calculated one from the Alexandria database"}, "values": {"sites": {"Mn": {"Vzz_1e21_V_per_m2": -0.76, "asymmetry": 0.38, "Vzz_axis": "at 40° to its shortest bond (to Ni)", "isotope": "55Mn", "quadrupole_coupling_size_MHz": 6.05, "highest_NQR_line_MHz": 1.77}, "Ni1": {"Vzz_1e21_V_per_m2": 1.12, "asymmetry": 0.18, "isotope": "61Ni", "quadrupole_coupling_size_MHz": 4.38, "highest_NQR_line_MHz": 2.2}, "Ni2": {"Vzz_1e21_V_per_m2": -2.29, "asymmetry": 0.64, "isotope": "61Ni", "quadrupole_coupling_size_MHz": 8.96, "highest_NQR_line_MHz": 4.78}}}, "ground_state": {"method": "r²SCAN", "program": "our DFT code", "energy_above_hull_meV_per_atom": 108, "magnetic_order": "ferromagnetic"}, "notes_on_the_results": {"notes": ["By Löwdin's projections, Mn's d orbitals hold 5.71 electrons, and dxy + dx²−y² − (dxz + dyz)/2 − dz² is −0.02, with z along the axis of Vzz. These counts move charge from anions to cations, so they compare only between sites with like neighbours, and to about 0.03 electron. A positive imbalance makes Vzz more positive, but uneven p orbitals, which aren't counted, often outweigh it.", "The gradient at Ni1 and Ni2 is less sure than the known error says. In our repeats of gradients over 0.3 × 10²¹ V/m² that passed our other checks, our DFT code's and VASP's sizes differed by over a quarter at 17 of 48 sites of Ni and 12 of 44 of Ir, against 4% of all others.", "At Ni1 and Ni2, a coarser mesh of k-points may change the gradient by up to a quarter, or by 0.04 × 10²¹ V/m² where it is small.", "The remaining notes are on the crystal's structure and ground state.", "The crystal lies 108 meV per atom above another structure of this formula, a measured one (COD 1523338) in space group Pm-3m."]}, "run_times": {"this_property": ["Our DFT code, r²SCAN single point with electric field gradients, 2 runs (4 atoms, spin-polarised): 3.1 min (8,192 k-points) and 6.7 min (21,296 k-points) on 16 vCPUs (Intel Xeon).", "Our DFT code, r²SCAN single point (4 atoms, 5,120 k-points, spin-polarised): 2.1 min on 16 vCPUs (Intel Xeon).", "Together these used 3.2 vCPU-hours."]}}